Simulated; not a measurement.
{"formula": "MnH2Cl4", "space_group": "C2/m", "property": "refractive index and optical absorption", "method": {"name": "r²SCAN+U+rVV10 by independent particles, moved to HSE06's gap, without excitons, local fields, phonons or spin–orbit coupling", "program": "dft", "known_error": "We have no test on magnets, and in our tests on 54 other crystals with direct gaps over 1.2 eV, it missed the refractive index measured below the gap by 3% on average."}, "notes": ["In a magnet one shift for all transitions is crude, and those within an ion's own shell, which colour many such crystals, are missing. Local fields would lower the index and the absorption most for light polarised perpendicular to its chains.", "The onsets share the error of HSE06's gap. We have no test on such salts of divalent manganese, and in our tests on ten ionic halides without moments, to which it gave 4 to 6 eV, HSE06 was 1.1 to 2.6 eV narrower than the measured band gap.", "The remaining notes are on the crystal's structure and ground state.", "In our tests on five chlorides and bromides, the gap in r²SCAN with a U was up to 1.5 eV too narrow.", "r²SCAN+U+rVV10 can choose the wrong magnetic order, or give one to a crystal that really has none."], "caution": "The crystal's structure or ground state is in some doubt; see the notes after the results.", "values": {"refractive_index_at_long_wavelengths": 1.73, "electronic_permittivity": 3.01, "refractive_index_at_589_nm": 1.76, "refractive_index_at_589_nm_by_polarisation": {"at 30° from c": 1.67, "along b": 1.71, "at 25° from a": 1.88}, "birefringence_at_long_wavelengths": 0.195, "birefringence_at_589_nm": 0.209, "abbe_number": 42, "onset_of_direct_absorption_at_1_per_μm_eV": 5.36, "onset_above_band_gap_eV": 0.71, "onset_of_direct_absorption_at_10_per_μm_eV": 6.54, "direct_absorption_at_589_nm_per_μm": 0, "efficiency_of_an_ideal_solar_cell_0.5_μm_thick_by_direct_absorption_percent": 0.0}, "structure": {"cell": {"a": 11.621, "b": 3.688, "c": 6.47, "beta": 94.22}, "sites": [["Mn", "2a", 0, 0, 0], ["H", "4i", 0.2294, 0, 0.2711], ["Cl", "4i", 0.129, 0, 0.3563], ["Cl", "4i", 0.3804, 0, 0.1324]], "relaxed_in": "r²SCAN+U+rVV10 (U = 1.7 eV on Mn)", "starting_structure": "a calculated one from the Alexandria database"}, "ground_state": {"method": "r²SCAN+U+rVV10", "program": "dft", "energy_above_hull_meV_per_atom": 24, "magnetic_order": "antiferromagnetic", "kind_of_order_is_decided_in_this_method": false}, "notes_on_the_results": {"notes": ["Every transition is moved up by 0.79 eV, which makes the least direct gap 4.66 eV, as in HSE06. That is also its band gap, to within 0.02 eV.", "The transition across r²SCAN+U+rVV10's least direct gap is forbidden or nearly so: its Kane energy 2|p|²/m is under 0.01 eV. The first transition at that point whose mean Kane energy is 1 eV or more lies 2.21 eV higher.", "Direct absorption that is under 1 per μm, but can still matter in a thick piece, begins at the least direct gap of 4.66 eV.", "Some polarisation reaches 1 per μm at 5.33 eV, and at 6.18 eV all of them do, a spread of 0.85 eV. The first polarisation lies at 13° from a and the last at 28° from c, 80° apart. In between, the strongest absorption falls back to 0.73 per μm, at 5.85 eV.", "Up to 12 eV, the mean ε₂, smoothed by 0.1 eV, has peaks of 2.6 at 7.0 eV, 3.8 at 8.9 eV and 4.2 at 11.3 eV.", "The remaining notes are on the crystal's structure and ground state.", "The crystal's relaxation moved far from the starting structure.", "The crystal's relaxation began in space group P-1 with 7 atoms in the primitive cell, and ended within 0.03 Å of the higher symmetry of space group C2/m.", "The magnetic order is undecided, since the lowest states are too close to rank with confidence.", "The gap depends on the order: in r²SCAN+U+rVV10 and on the same k-points, another state, with a net moment of 5.0 μB per formula unit, has a gap that is 0.17 eV narrower."]}, "run_times": {"this_property": ["HSE06 single point with band energies (14 atoms, 20 k-points, bands at 7 k-points, spin-polarised): 14 s on 16 vCPUs (AMD EPYC).", "r²SCAN+U+rVV10 single point with independent-particle optics (14 atoms, 150 k-points, 109 bands, k·p interpolation between the k-points, spin-polarised): 97 s on 16 vCPUs (AMD EPYC).", "r²SCAN+U+rVV10 single point with independent-particle optics (14 atoms, 150 k-points, 1 k-point for the optics, 39 empty bands, spin-polarised): 41 s on 16 vCPUs (AMD EPYC).", "Together these used 41 vCPU-minutes."]}}